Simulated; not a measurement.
{"formula": "RbAg3S2", "space_group": "C2/m", "property": "band gap under pressure", "method": {"name": "r²SCAN, from cells of slightly less and more volume with the shape and atoms relaxed, at 0 K", "program": "dft", "known_error": "In our tests of r²SCAN on nine mostly stiff crystals without moments, the gap's dE/d ln V was on average 1.0 eV from the measured one and its dE/dP 7 meV per GPa, though a soft crystal's error per GPa can be many times that."}, "notes": ["The remaining notes are on the crystal's structure and ground state.", "r²SCAN puts Cu's and Ag's filled d levels too high, so such a compound's gap is typically 0.6 to 1.1 eV too narrow, and can close."], "caution": "Some of these results are doubtful; see the notes after them.", "structure": {"cell": {"a": 16.073, "b": 4.298, "c": 8.858, "beta": 114.34}, "sites": [["Rb", "4i", 0.1329, 0, 0.0414], ["Ag", "4i", 0.0604, 0, 0.4054], ["Ag", "4i", 0.3111, 0, 0.5865], ["Ag", "4i", 0.4025, 0, 0.3493], ["S", "4i", 0.1967, 0, 0.704], ["S", "4i", 0.4805, 0, 0.773]], "relaxed_in": "r²SCAN", "starting_structure": "a calculated one from the Materials Project"}, "values": {"gap_slope_with_pressure_meV_per_GPa": 7.2, "gap_slope_with_log_volume_eV": -0.26, "least_direct_gap_slope_with_log_volume_eV": -0.18, "hydrostatic_bulk_modulus_GPa": 35.4}, "ground_state": {"method": "r²SCAN", "program": "dft", "energy_above_hull_meV_per_atom": 9, "band_gap_eV": 0.58, "magnetic_order": "none"}, "notes_on_the_results": {"notes": ["With 2% less and more volume (steps of 0.02 in ln V), and the shape and atoms relaxed, the pressure changes by +0.75 and −0.66 GPa, which is a bulk modulus of 35.4 GPa. Each 1% of volume changes a by 0.24%, b by 0.26% and c by 0.52%, and the angles too.", "The r²SCAN gap changes by +5 meV when squeezed and by −6 meV when stretched, so dE/d ln V is −0.26 eV and dE/dP is 7.2 meV per GPa.", "The least direct gap changes by +4 meV when squeezed and by −3 meV when stretched, so its dE/d ln V is −0.18 eV and its dE/dP is 5.0 meV per GPa.", "A slope of under 1 eV in the volume is within the method's error, so even its sign is unsure.", "The remaining notes are on the crystal's structure and ground state.", "Another structure of this formula, one from OQMD in space group P-3m1, lies 6 meV per atom below the crystal."]}, "run_times": {"this_property": ["r²SCAN relaxation in a fixed cell, 7 runs (12 atoms, 144 k-points): from 12 s (2 steps) to 31 s (5 steps) on 16 vCPUs (AMD EPYC), summing to 2.0 min.", "r²SCAN single point with band energies, 3 runs (12 atoms, 96 k-points, bands at 45 k-points): 8 to 11 s each on 16 vCPUs (AMD EPYC), summing to 28 s.", "Together these used 40 vCPU-minutes."]}}